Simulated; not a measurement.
{"formula": "YSc4Se5", "space_group": "Immm", "property": "relaxed structure and formation energy", "method": {"name": "r²SCAN", "program": "dft", "known_error": "On compounds other than oxides and halides in our tests, it missed measured formation enthalpies by 0.06 eV per atom and volumes by 1.6% on average. Its competing phases and elements may have used any of our builds. Put on one zero, their energies agreed within 0.13 meV per atom in nine of ten, but about one magnetic run in fifty ended in another state."}, "notes": ["A learned potential took the relaxation's first steps, and DFT finished it. No distortion of lower symmetry was looked for, except any that an order of spins or orbitals brings, so the crystal may be unstable against one.", "The hull is built from a list of measured and predicted phases of these elements, in the same method. Most of those were relaxed by a learned potential and then loosely by DFT, which in a few left the potential's cell as it was.", "In our tests the cohesive energies of 22 transition metals missed by 0.4 eV per atom on average, and a compound carries its elements' errors in proportion.", "The states at the Fermi level are averaged over about 0.1 eV.", "A label such as Sc1 counts that element's sites, in the structure's order.", "The formation energy is relative to hcp Y (ferromagnetic in r²SCAN, unlike the real metal; the moments lower that metal by about 40 meV per Y atom), hcp Sc (ferromagnetic in r²SCAN, unlike the real metal; the moments lower that metal by about 40 meV per Sc atom) and trigonal Se.", "Our list of phases has no other structure of this formula, so none was compared."], "values": {"formation_energy_eV_per_atom": -1.832, "energy_above_hull_meV_per_atom": 38, "cohesive_energy_eV_per_atom": 5.12, "band_gap_eV": 0.0, "states_at_fermi_level_per_eV_per_atom": 0.59, "unenhanced_sommerfeld_coefficient_mJ_per_K2_per_mol_of_atoms": 1.38, "density_g_per_cm3": 5.22, "volume_Å3_per_atom": 21.1, "magnetic_order": "none", "dimensions_of_bonding": 3, "is_polar": false, "nearest_neighbours_Å": {"Sc–Se": 2.72, "Y–Se": 2.77}, "neighbours": {"Y": "6 Se (2 at 2.77 and 4 at 2.85 Å) [YSe₆ octahedron, angles 86 to 94°]", "Sc1": "6 Se (2 at 2.72, 2 at 2.73 and 2 at 2.77 Å) [ScSe₆ octahedron]", "Sc2": "6 Se (2 at 2.74, 2 at 2.76 and 2 at 2.77 Å) [ScSe₆ octahedron]", "Se1": "4 Sc at 2.76 Å and 2 Y at 2.77 Å", "Se2": "4 Sc (2 at 2.72 and 2 at 2.77 Å) and 2 Y at 2.85 Å", "Se3": "6 Sc (2 at 2.73, 2 at 2.74 and 2 at 2.77 Å)"}, "shortest_distances_of_other_pairs_Å": {"Sc–Sc": 3.84, "Y–Y": 3.9, "Y–Sc": 3.91}, "lowest_mixture_of_other_formulas": [{"formula": "ScSe", "space_group": "P6_3/mmc", "share_of_atoms": 0.8, "formation_energy_eV_per_atom": -1.836, "structure_is_by_analogy": true}, {"formula": "YSe", "space_group": "Fm-3m", "share_of_atoms": 0.2, "formation_energy_eV_per_atom": -2.008, "structure_is_from": "the Materials Project"}], "energy_above_that_mixture_meV_per_atom": 38}, "structure": {"cell": {"a": 3.9, "b": 5.542, "c": 19.527}, "sites": [["Y", "2a", 0, 0, 0], ["Sc", "4i", 0, 0, 0.2034], ["Sc", "4i", 0, 0, 0.4001], ["Se", "2d", 0.5, 0, 0.5], ["Se", "4j", 0.5, 0, 0.1063], ["Se", "4j", 0.5, 0, 0.3013]], "relaxed_in": "r²SCAN", "before_relaxation": {"source": "a calculated one from the Alexandria database", "space_group": "Immm", "cell": {"a": 3.916, "b": 5.543, "c": 19.639}, "sites": [["Y", "2a", 0, 0, 0], ["Sc", "4i", 0, 0, 0.2036], ["Sc", "4i", 0, 0, 0.4002], ["Se", "2d", 0.5, 0, 0.5], ["Se", "4j", 0.5, 0, 0.1064], ["Se", "4j", 0.5, 0, 0.3014]]}}, "notes_on_the_results": {"notes": ["Through its 6 Se, Y shares edges with 2 Y and 10 Sc, and corners with 2 Y (Y–Se–Y 180°) and 4 Sc. Through its 6 Se, Sc1 shares edges with 1 Y and 11 Sc, and corners with 2 Y and 4 Sc (Sc–Se–Sc 176 to 180°). Through its 6 Se, Sc2 shares edges with 4 Y and 8 Sc, and corners with 6 Sc (Sc–Se–Sc 175 to 180°).", "The ScSe in the mixture lies 33 meV per atom below a measured form, which is in space group Fm-3m (COD 1537916).", "No lower state came from starting with parallel or opposed spins. The first, coarse run had moments, which died in the relaxation."]}, "run_times": {"relaxation_and_ground_state": ["The learned potential PET-MAD, first guess at the structure, which DFT may not use (10 atoms): 12 s on 4 vCPUs (AMD EPYC).", "r²SCAN single point, 10 runs (10 atoms): from 10 s (40 k-points, spin-polarised) to 36 s (160 k-points, spin-polarised, light settings) on 4 vCPUs (AMD EPYC), summing to 3.4 min.", "r²SCAN single point, 2 runs (20 atoms, spin-polarised, light settings): 17 s (80 k-points) and 21 s (100 k-points) on 16 vCPUs (AMD EPYC).", "r²SCAN relaxation, 3 runs (10 atoms, 4 steps): from 13 s (240 k-points, spin-polarised) to 19 s (405 k-points) on 16 vCPUs (AMD EPYC), summing to 48 s.", "r²SCAN single point with band energies (10 atoms, 240 k-points, bands at 176 k-points): 13 s on 16 vCPUs (AMD EPYC).", "Together these used 41 vCPU-minutes."]}}